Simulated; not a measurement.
{"material": "amorphous Sc₂Ti₂O₇ on 4H-SiC", "family": "amorphous insulators on GaN and silicon carbide", "design": {"channel": "4H-SiC", "host": "Ti", "guest": "Sc", "share": 0.5, "nitrogen": 0}, "what": "one periodic stack of amorphous Sc₂Ti₂O₇ and 4H-SiC(0001), with two interfaces", "formula": "Sc18Ti18C120H24O75Si120", "method": "Quenched from the melt with the learned potential PET-MAD, and partly relaxed in r²SCAN with the channel's inner planes held. The barriers use this stack's line-up, HSE06 edges for the channel, and dielectric-dependent PBE0 edges for the vibrating glass. The channel is two mirrored halves, whose backs are capped with hydrogen and face each other across a gap.", "check_against_measurements": {"summary": "Barriers for holes were compared with 18 photoemission values from three groups, mostly of simple oxides on GaN. A change of insulator within one group's values was 0.63 eV off, against 1.03 eV for predicting no change, but among the metal oxides alone it was hardly better than predicting no change. Barriers for electrons failed the same check (1.6 eV off, no better than no change), and oxynitrides, the interface's own dipole and the other properties are unchecked.", "properties": {"barrier for holes": {"bar": "missed, with an error in a change of 0.63 eV, where 0.5 was allowed and predicting no change gives 1.03", "least_change_taken_as_resolved": "0.65 eV"}}, "failed": {"barrier for electrons": "an error in a change of 1.63 eV, against a bar of 0.50 and 1.60 for predicting no change"}}, "known_limit": "Against 12 measured cases on GaN and SiC, ten of this method's conduction edges were within about 0.8 eV, as often high as low. MgO's was about 3 eV too low, and that of an oxide of Al and Ti 1.5 eV too high. So a change in the barrier for electrons between insulators was no better than predicting none.", "caveats": ["By our own rule, a cell is partly crystallised if its cations' strongest Bragg peak is over half a perfect crystal's. Glassy ones have 0.15 to 0.4 of it, and some lie between.", "The hybrid's gaps of these glasses can miss those of real films by about 2 eV either way. Silica's is 9.9 eV against a measured 8.9 (Afanas'ev and Stesmans, 2000), and MgO's barriers on GaN are 2.3 eV for holes and 0.1 for electrons, against a measured 1.2 and 2.8 (Supardan and colleagues, 2019)."], "quench_ps": 13.8, "partly_crystallised": false, "strongest_bragg_peak_of_the_cations": 0.257, "barriers_ev": {"electrons": -0.045, "holes": 1.992}, "r2scan_gap_at_one_k_point_ev": 2.024, "largest_force_left_ev_angstrom": 0.06, "structure_from_learned_potential": {"lattice_angstrom": [[9.228, 5.328, 0.0], [-9.228, 5.328, 0.0], [0.0, 0.0, 45.414]], "sites_fractional": [["Si", 0.0026, 0.5082, 0.6027], ["Si", 0.1696, 0.8385, 0.6028], ["Si", 0.003, 0.0043, 0.6038], ["Si", 0.1687, 0.3389, 0.6029], ["Si", 0.3353, 0.674, 0.6033], ["Si", 0.3388, 0.1732, 0.6037], ["Si", 0.5009, 0.5044, 0.6037], ["Si", 0.6699, 0.838, 0.6031], ["Si", 0.5026, 0.0047, 0.6034], ["Si", 0.669, 0.3372, 0.6038], ["Si", 0.8375, 0.6721, 0.604], ["Si", 0.8349, 0.1714, 0.603], ["C", 0.169, 0.6723, 0.5892], ["C", 0.3359, 0.0044, 0.5897], ["C", 0.1698, 0.171, 0.5901], ["C", 0.3344, 0.5057, 0.5895], ["C", 0.5035, 0.8383, 0.5894], ["C", 0.5034, 0.3382, 0.5899], ["C", 0.6702, 0.6712, 0.5901], ["C", 0.8365, 0.0046, 0.5899], ["C", 0.668, 0.1705, 0.5894], ["C", 0.8341, 0.5041, 0.5897], ["C", 0.0029, 0.8378, 0.5895], ["C", 0.0013, 0.3388, 0.5898], ["Si", 0.167, 0.6675, 0.5478], ["Si", 0.3337, 0.0007, 0.548], ["Si", 0.1672, 0.1672, 0.5483], ["Si", 0.3334, 0.501, 0.5481], ["Si", 0.5006, 0.8341, 0.548], ["Si", 0.5006, 0.334, 0.5482], ["Si", 0.6674, 0.6674, 0.5483], ["Si", 0.8338, 0.0006, 0.5481], ["Si", 0.6666, 0.1672, 0.548], ["Si", 0.833, 0.5006, 0.5481], ["Si", 0.0003, 0.834, 0.548], ["Si", 0.0001, 0.3343, 0.548], ["C", 0.1667, 0.5, 0.5342], ["C", 0.3333, 0.8333, 0.5342], ["C", 0.1667, 1.0, 0.5342], ["C", 0.3333, 0.3333, 0.5342], ["C", 0.5, 0.6667, 0.5342], ["C", 0.5, 0.1667, 0.5342], ["C", 0.6667, 0.5, 0.5342], ["C", 0.8333, 0.8333, 0.5342], ["C", 0.6667, 1.0, 0.5342], ["C", 0.8333, 0.3333, 0.5342], ["C", 0.0, 0.6667, 0.5342], ["C", 0.0, 0.1667, 0.5342], ["Si", 0.1667, 0.5, 0.4925], ["Si", 0.3333, 0.8333, 0.4925], ["Si", 0.1667, 1.0, 0.4925], ["Si", 0.3333, 0.3333, 0.4925], ["Si", 0.5, 0.6667, 0.4925], ["Si", 0.5, 0.1667, 0.4925], ["Si", 0.6667, 0.5, 0.4925], ["Si", 0.8333, 0.8333, 0.4925], ["Si", 0.6667, 1.0, 0.4925], ["Si", 0.8333, 0.3333, 0.4925], ["Si", 0.0, 0.6667, 0.4925], ["Si", 0.0, 0.1667, 0.4925], ["C", 0.1667, 0.6667, 0.4787], ["C", 0.3333, 0.0, 0.4787], ["C", 0.1667, 0.1667, 0.4787], ["C", 0.3333, 0.5, 0.4787], ["C", 0.5, 0.8333, 0.4787], ["C", 0.5, 0.3333, 0.4787], ["C", 0.6667, 0.6667, 0.4787], ["C", 0.8333, 0.0, 0.4787], ["C", 0.6667, 0.1667, 0.4787], ["C", 0.8333, 0.5, 0.4787], ["C", 0.0, 0.8333, 0.4787], ["C", 0.0, 0.3333, 0.4787], ["Si", 0.1667, 0.6667, 0.4371], ["Si", 0.3333, 0.0, 0.4371], ["Si", 0.1667, 0.1667, 0.4371], ["Si", 0.3333, 0.5, 0.4371], ["Si", 0.5, 0.8333, 0.4371], ["Si", 0.5, 0.3333, 0.4371], ["Si", 0.6667, 0.6667, 0.4371], ["Si", 0.8333, 0.0, 0.4371], ["Si", 0.6667, 0.1667, 0.4371], ["Si", 0.8333, 0.5, 0.4371], ["Si", 0.0, 0.8333, 0.4371], ["Si", 0.0, 0.3333, 0.4371], ["C", 1.0, 0.5, 0.4234], ["C", 0.1667, 0.8333, 0.4234], ["C", 0.0, 0.0, 0.4234], ["C", 0.1667, 0.3333, 0.4234], ["C", 0.3333, 0.6667, 0.4234], ["C", 0.3333, 0.1667, 0.4234], ["C", 0.5, 0.5, 0.4234], ["C", 0.6667, 0.8333, 0.4234], ["C", 0.5, 1.0, 0.4234], ["C", 0.6667, 0.3333, 0.4234], ["C", 0.8333, 0.6667, 0.4234], ["C", 0.8333, 0.1667, 0.4234], ["Si", 1.0, 0.5, 0.3817], ["Si", 0.1667, 0.8333, 0.3817], ["Si", 0.0, 0.0, 0.3817], ["Si", 0.1667, 0.3333, 0.3817], ["Si", 0.3333, 0.6667, 0.3817], ["Si", 0.3333, 0.1667, 0.3817], ["Si", 0.5, 0.5, 0.3817], ["Si", 0.6667, 0.8333, 0.3817], ["Si", 0.5, 1.0, 0.3817], ["Si", 0.6667, 0.3333, 0.3817], ["Si", 0.8333, 0.6667, 0.3817], ["Si", 0.8333, 0.1667, 0.3817], ["C", 0.1667, 0.6667, 0.3678], ["C", 0.3333, 0.0, 0.3678], ["C", 0.1667, 0.1667, 0.3678], ["C", 0.3333, 0.5, 0.3678], ["C", 0.5, 0.8333, 0.3678], ["C", 0.5, 0.3333, 0.3678], ["C", 0.6667, 0.6667, 0.3678], ["C", 0.8333, 0.0, 0.3678], ["C", 0.6667, 0.1667, 0.3678], ["C", 0.8333, 0.5, 0.3678], ["C", 0.0, 0.8333, 0.3678], ["C", 0.0, 0.3333, 0.3678], ["H", 0.1667, 0.6667, 0.3442], ["H", 0.3333, 0.0, 0.3442], ["H", 0.1667, 0.1667, 0.3442], ["H", 0.3333, 0.5, 0.3442], ["H", 0.5, 0.8333, 0.3442], ["H", 0.5, 0.3333, 0.3442], ["H", 0.6667, 0.6667, 0.3442], ["H", 0.8333, 0.0, 0.3442], ["H", 0.6667, 0.1667, 0.3442], ["H", 0.8333, 0.5, 0.3442], ["H", 0.0, 0.8333, 0.3442], ["H", 0.0, 0.3333, 0.3442], ["Si", 0.9982, 0.5002, 0.9992], ["Si", 0.1639, 0.8348, 0.0005], ["Si", 0.9999, 0.0056, 0.9982], ["Si", 0.1692, 0.3401, 0.0013], ["Si", 0.3275, 0.6697, 0.004], ["Si", 0.3317, 0.1734, 0.9999], ["Si", 0.5001, 0.5074, 0.0011], ["Si", 0.666, 0.837, 0.9995], ["Si", 0.4955, 0.0003, 0.9998], ["Si", 0.6598, 0.334, 0.998], ["Si", 0.8311, 0.667, 0.9973], ["Si", 0.8314, 0.1684, 0.0002], ["C", 0.16, 0.6674, 0.0152], ["C", 0.3312, 0.0045, 0.0135], ["C", 0.1657, 0.1709, 0.0138], ["C", 0.3334, 0.5047, 0.0153], ["C", 0.4985, 0.8362, 0.0143], ["C", 0.4985, 0.3384, 0.0137], ["C", 0.6679, 0.6707, 0.0134], ["C", 0.8327, 0.0026, 0.0134], ["C", 0.6627, 0.1682, 0.0127], ["C", 0.8299, 0.4992, 0.0122], ["C", 0.9969, 0.8358, 0.0122], ["C", 0.9997, 0.3353, 0.0139], ["Si", 0.1647, 0.6665, 0.0561], ["Si", 0.333, 0.001, 0.0553], ["Si", 0.1662, 0.167, 0.0553], ["Si", 0.3335, 0.5004, 0.0563], ["Si", 0.5004, 0.8344, 0.0557], ["Si", 0.5002, 0.3343, 0.0553], ["Si", 0.6674, 0.6675, 0.0551], ["Si", 0.8335, 0.0003, 0.055], ["Si", 0.6659, 0.1671, 0.0549], ["Si", 0.8326, 0.4997, 0.0545], ["Si", 0.9989, 0.8336, 0.0546], ["Si", 0.9998, 0.3335, 0.0554], ["C", 0.1667, 0.5, 0.0692], ["C", 0.3333, 0.8333, 0.0692], ["C", 0.1667, 1.0, 0.0692], ["C", 0.3333, 0.3333, 0.0692], ["C", 0.5, 0.6667, 0.0692], ["C", 0.5, 0.1667, 0.0692], ["C", 0.6667, 0.5, 0.0692], ["C", 0.8333, 0.8333, 0.0692], ["C", 0.6667, 1.0, 0.0692], ["C", 0.8333, 0.3333, 0.0692], ["C", 0.0, 0.6667, 0.0692], ["C", 0.0, 0.1667, 0.0692], ["Si", 0.1667, 0.5, 0.1109], ["Si", 0.3333, 0.8333, 0.1109], ["Si", 0.1667, 1.0, 0.1109], ["Si", 0.3333, 0.3333, 0.1109], ["Si", 0.5, 0.6667, 0.1109], ["Si", 0.5, 0.1667, 0.1109], ["Si", 0.6667, 0.5, 0.1109], ["Si", 0.8333, 0.8333, 0.1109], ["Si", 0.6667, 1.0, 0.1109], ["Si", 0.8333, 0.3333, 0.1109], ["Si", 0.0, 0.6667, 0.1109], ["Si", 0.0, 0.1667, 0.1109], ["C", 0.1667, 0.6667, 0.1248], ["C", 0.3333, 0.0, 0.1248], ["C", 0.1667, 0.1667, 0.1248], ["C", 0.3333, 0.5, 0.1248], ["C", 0.5, 0.8333, 0.1248], ["C", 0.5, 0.3333, 0.1248], ["C", 0.6667, 0.6667, 0.1248], ["C", 0.8333, 0.0, 0.1248], ["C", 0.6667, 0.1667, 0.1248], ["C", 0.8333, 0.5, 0.1248], ["C", 0.0, 0.8333, 0.1248], ["C", 0.0, 0.3333, 0.1248], ["Si", 0.1667, 0.6667, 0.1663], ["Si", 0.3333, 0.0, 0.1663], ["Si", 0.1667, 0.1667, 0.1663], ["Si", 0.3333, 0.5, 0.1663], ["Si", 0.5, 0.8333, 0.1663], ["Si", 0.5, 0.3333, 0.1663], ["Si", 0.6667, 0.6667, 0.1663], ["Si", 0.8333, 0.0, 0.1663], ["Si", 0.6667, 0.1667, 0.1663], ["Si", 0.8333, 0.5, 0.1663], ["Si", 0.0, 0.8333, 0.1663], ["Si", 0.0, 0.3333, 0.1663], ["C", 1.0, 0.5, 0.1801], ["C", 0.1667, 0.8333, 0.1801], ["C", 0.0, 0.0, 0.1801], ["C", 0.1667, 0.3333, 0.1801], ["C", 0.3333, 0.6667, 0.1801], ["C", 0.3333, 0.1667, 0.1801], ["C", 0.5, 0.5, 0.1801], ["C", 0.6667, 0.8333, 0.1801], ["C", 0.5, 1.0, 0.1801], ["C", 0.6667, 0.3333, 0.1801], ["C", 0.8333, 0.6667, 0.1801], ["C", 0.8333, 0.1667, 0.1801], ["Si", 1.0, 0.5, 0.2218], ["Si", 0.1667, 0.8333, 0.2218], ["Si", 0.0, 0.0, 0.2218], ["Si", 0.1667, 0.3333, 0.2218], ["Si", 0.3333, 0.6667, 0.2218], ["Si", 0.3333, 0.1667, 0.2218], ["Si", 0.5, 0.5, 0.2218], ["Si", 0.6667, 0.8333, 0.2218], ["Si", 0.5, 1.0, 0.2218], ["Si", 0.6667, 0.3333, 0.2218], ["Si", 0.8333, 0.6667, 0.2218], ["Si", 0.8333, 0.1667, 0.2218], ["C", 0.1667, 0.6667, 0.2357], ["C", 0.3333, 0.0, 0.2357], ["C", 0.1667, 0.1667, 0.2357], ["C", 0.3333, 0.5, 0.2357], ["C", 0.5, 0.8333, 0.2357], ["C", 0.5, 0.3333, 0.2357], ["C", 0.6667, 0.6667, 0.2357], ["C", 0.8333, 0.0, 0.2357], ["C", 0.6667, 0.1667, 0.2357], ["C", 0.8333, 0.5, 0.2357], ["C", 0.0, 0.8333, 0.2357], ["C", 0.0, 0.3333, 0.2357], ["H", 0.1667, 0.6667, 0.2592], ["H", 0.3333, 0.0, 0.2592], ["H", 0.1667, 0.1667, 0.2592], ["H", 0.3333, 0.5, 0.2592], ["H", 0.5, 0.8333, 0.2592], ["H", 0.5, 0.3333, 0.2592], ["H", 0.6667, 0.6667, 0.2592], ["H", 0.8333, 0.0, 0.2592], ["H", 0.6667, 0.1667, 0.2592], ["H", 0.8333, 0.5, 0.2592], ["H", 0.0, 0.8333, 0.2592], ["H", 0.0, 0.3333, 0.2592], ["O", 0.0094, 0.8396, 0.6861], ["O", 0.0513, 0.6815, 0.7569], ["Sc", 0.5957, 0.5711, 0.7256], ["Sc", 0.5162, 0.2155, 0.672], ["O", 0.6548, 0.6793, 0.6886], ["Sc", 0.0402, 0.5462, 0.7251], ["O", 0.1921, 0.3637, 0.9645], ["Ti", 0.2223, 0.7368, 0.7754], ["O", 0.9365, 0.7207, 0.8229], ["O", 0.5761, 0.3702, 0.7042], ["O", 0.4941, 0.6663, 0.7464], ["Ti", 0.3374, 0.5243, 0.7651], ["O", 0.0114, 0.3415, 0.6936], ["O", 0.9988, 0.5223, 0.6388], ["O", 0.168, 0.6992, 0.6887], ["O", 0.8328, 0.1778, 0.9643], ["O", 0.1628, 0.3387, 0.6388], ["O", 0.7506, 0.0041, 0.7532], ["O", 0.6885, 0.4935, 0.7579], ["Ti", 0.6932, 0.1751, 0.8922], ["O", 0.6532, 0.7378, 0.7989], ["O", 0.8236, 0.6549, 0.9618], ["O", 0.7077, 0.2173, 0.8544], ["O", 0.5412, 0.0097, 0.7949], ["O", 0.5105, 0.1267, 0.9084], ["Sc", 0.6712, 0.0103, 0.6671], ["O", 0.6626, 0.6733, 0.9052], ["Sc", 0.4822, 0.6198, 0.8237], ["Sc", 0.5305, 0.1083, 0.8316], ["Ti", 0.4152, 0.0497, 0.7703], ["O", 0.3346, 0.4495, 0.9101], ["O", 0.9045, 0.6428, 0.8908], ["O", 0.8564, 0.6859, 0.6402], ["Sc", 0.8527, 0.1752, 0.7217], ["O", 0.2668, 0.0758, 0.7498], ["O", 0.3232, 0.5045, 0.6903], ["O", 0.4546, 0.2029, 0.7992], ["Ti", 0.1763, 0.3458, 0.6782], ["Ti", 0.3699, 0.2828, 0.8224], ["O", 0.283, 0.1447, 0.9099], ["O", 0.0049, 0.9987, 0.6399], ["O", 0.3324, 0.191, 0.9637], ["Ti", 0.4785, 0.2447, 0.9326], ["O", 0.5593, 0.4037, 0.9095], ["Sc", 0.8074, 0.6917, 0.785], ["Sc", 0.1476, 0.1814, 0.9361], ["O", 0.6731, 0.8429, 0.6399], ["O", 0.8117, 0.3453, 0.9133], ["Sc", 0.6486, 0.8428, 0.9221], ["Ti", 0.3261, 0.8318, 0.9437], ["Sc", 0.1006, 0.9461, 0.8152], ["Ti", 0.0012, 0.6791, 0.6678], ["Ti", 0.2249, 0.1985, 0.7336], ["O", 0.8217, 0.0039, 0.6934], ["Ti", 0.886, 0.9497, 0.7501], ["Ti", 0.3363, 0.8409, 0.6697], ["Sc", 0.4847, 0.6517, 0.6652], ["O", 0.6639, 0.8417, 0.9642], ["Ti", 0.5007, 0.5305, 0.8859], ["O", 0.3475, 0.1731, 0.6399], ["Sc", 0.8567, 0.3506, 0.6645], ["O", 0.4947, 0.5094, 0.6388], ["O", 0.5036, 0.006, 0.6397], ["O", 0.4887, 0.5197, 0.9644], ["O", 0.4011, 0.1768, 0.8543], ["O", 0.95, 0.9188, 0.7844], ["O", 0.1846, 0.1599, 0.8202], ["O", 0.5607, 0.1679, 0.7457], ["O", 0.4641, 0.6695, 0.8655], ["O", 0.0014, 0.487, 0.9631], ["O", 0.0309, 0.2604, 0.9173], ["Sc", 0.1767, 0.0202, 0.6658], ["O", 0.4246, 0.95, 0.8608], ["O", 0.4759, 0.9833, 0.9635], ["O", 0.8598, 0.3574, 0.739], ["O", 0.3407, 0.6939, 0.6391], ["O", 0.8288, 0.1745, 0.639], ["O", 0.3491, 0.0114, 0.6843], ["O", 0.8881, 0.5267, 0.6913], ["O", 0.2683, 0.8578, 0.908], ["O", 0.7926, 0.7602, 0.7416], ["O", 0.2408, 0.8952, 0.797], ["O", 0.4962, 0.459, 0.8487], ["O", 0.3713, 0.8625, 0.7524], ["O", 0.6971, 0.1888, 0.6903], ["Sc", 0.8313, 0.8411, 0.6705], ["Ti", 0.3142, 0.0336, 0.8818], ["O", 0.6736, 0.3312, 0.6403], ["O", 0.6309, 0.3249, 0.9619], ["O", 0.4881, 0.84, 0.6855], ["O", 0.7139, 0.0235, 0.9007], ["O", 0.2109, 0.1954, 0.6919], ["Ti", 0.3516, 0.5367, 0.9449], ["Sc", 0.7687, 0.5571, 0.9233], ["Sc", 0.5571, 0.8513, 0.7732], ["O", 0.1815, 0.5359, 0.7539], ["O", 0.1774, 0.8258, 0.9648], ["O", 0.0149, 0.0275, 0.9627], ["O", 0.1726, 0.8401, 0.6397], ["O", 0.3662, 0.4372, 0.7995], ["Sc", 0.338, 0.7543, 0.8777], ["O", 0.0307, 0.1435, 0.7386], ["O", 0.1469, 0.6527, 0.858], ["O", 0.1356, 0.9192, 0.8607], ["Ti", 0.9351, 0.3237, 0.9384], ["Ti", 0.6818, 0.3498, 0.7349], ["Ti", 0.0181, 0.7125, 0.8597], ["O", 0.421, 0.731, 0.921], ["O", 0.3662, 0.6855, 0.7954], ["O", 0.3546, 0.3843, 0.7422], ["O", 0.3084, 0.6638, 0.9678]]}, "structure_after_r2scan": {"lattice_angstrom": [[9.228, 5.328, 0.0], [-9.228, 5.328, 0.0], [0.0, 0.0, 45.414]], "sites_fractional": [["Si", 0.0012, 0.5027, 0.6029], ["Si", 0.1682, 0.8327, 0.6026], ["Si", 0.0017, 0.9996, 0.6037], ["Si", 0.168, 0.3344, 0.6031], ["Si", 0.3346, 0.6688, 0.6033], ["Si", 0.3375, 0.1685, 0.6036], ["Si", 0.5004, 0.5, 0.6037], ["Si", 0.6684, 0.8326, 0.603], ["Si", 0.5014, 0.0003, 0.6033], ["Si", 0.6686, 0.3326, 0.604], ["Si", 0.8366, 0.667, 0.604], ["Si", 0.8336, 0.1662, 0.6028], ["C", 0.1679, 0.6671, 0.5894], ["C", 0.3346, 0.0, 0.5897], ["C", 0.1688, 0.1672, 0.5902], ["C", 0.3337, 0.5013, 0.5897], ["C", 0.5023, 0.8342, 0.5896], ["C", 0.5028, 0.3341, 0.59], ["C", 0.6695, 0.6669, 0.5901], ["C", 0.8352, 0.0001, 0.5899], ["C", 0.6672, 0.1664, 0.5894], ["C", 0.8336, 0.4999, 0.5898], ["C", 0.002, 0.8335, 0.5895], ["C", 0.0007, 0.3344, 0.59], ["Si", 0.1668, 0.6666, 0.5479], ["Si", 0.3335, 0.9999, 0.5481], ["Si", 0.1671, 0.1666, 0.5483], ["Si", 0.3332, 0.5003, 0.5482], ["Si", 0.5005, 0.8335, 0.548], ["Si", 0.5006, 0.3334, 0.5483], ["Si", 0.6673, 0.6666, 0.5483], ["Si", 0.8336, 0.9998, 0.5481], ["Si", 0.6664, 0.1665, 0.548], ["Si", 0.8329, 0.4999, 0.5482], ["Si", 0.0002, 0.8332, 0.5481], ["Si", 0.0, 0.3336, 0.5481], ["C", 0.1667, 0.5, 0.5342], ["C", 0.3333, 0.8333, 0.5342], ["C", 0.1667, 1.0, 0.5342], ["C", 0.3333, 0.3333, 0.5342], ["C", 0.5, 0.6667, 0.5342], ["C", 0.5, 0.1667, 0.5342], ["C", 0.6667, 0.5, 0.5342], ["C", 0.8333, 0.8333, 0.5342], ["C", 0.6667, 1.0, 0.5342], ["C", 0.8333, 0.3333, 0.5342], ["C", 0.0, 0.6667, 0.5342], ["C", 0.0, 0.1667, 0.5342], ["Si", 0.1667, 0.5, 0.4925], ["Si", 0.3333, 0.8333, 0.4925], ["Si", 0.1667, 1.0, 0.4925], ["Si", 0.3333, 0.3333, 0.4925], ["Si", 0.5, 0.6667, 0.4925], ["Si", 0.5, 0.1667, 0.4925], ["Si", 0.6667, 0.5, 0.4925], ["Si", 0.8333, 0.8333, 0.4925], ["Si", 0.6667, 1.0, 0.4925], ["Si", 0.8333, 0.3333, 0.4925], ["Si", 0.0, 0.6667, 0.4925], ["Si", 0.0, 0.1667, 0.4925], ["C", 0.1667, 0.6667, 0.4787], ["C", 0.3333, 0.0, 0.4787], ["C", 0.1667, 0.1667, 0.4787], ["C", 0.3333, 0.5, 0.4787], ["C", 0.5, 0.8333, 0.4787], ["C", 0.5, 0.3333, 0.4787], ["C", 0.6667, 0.6667, 0.4787], ["C", 0.8333, 0.0, 0.4787], ["C", 0.6667, 0.1667, 0.4787], ["C", 0.8333, 0.5, 0.4787], ["C", 0.0, 0.8333, 0.4787], ["C", 0.0, 0.3333, 0.4787], ["Si", 0.1667, 0.6667, 0.4371], ["Si", 0.3333, 0.0, 0.4371], ["Si", 0.1667, 0.1667, 0.4371], ["Si", 0.3333, 0.5, 0.4371], ["Si", 0.5, 0.8333, 0.4371], ["Si", 0.5, 0.3333, 0.4371], ["Si", 0.6667, 0.6667, 0.4371], ["Si", 0.8333, 0.0, 0.4371], ["Si", 0.6667, 0.1667, 0.4371], ["Si", 0.8333, 0.5, 0.4371], ["Si", 0.0, 0.8333, 0.4371], ["Si", 0.0, 0.3333, 0.4371], ["C", 1.0, 0.5, 0.4234], ["C", 0.1667, 0.8333, 0.4234], ["C", 0.0, 0.0, 0.4234], ["C", 0.1667, 0.3333, 0.4234], ["C", 0.3333, 0.6667, 0.4234], ["C", 0.3333, 0.1667, 0.4234], ["C", 0.5, 0.5, 0.4234], ["C", 0.6667, 0.8333, 0.4234], ["C", 0.5, 1.0, 0.4234], ["C", 0.6667, 0.3333, 0.4234], ["C", 0.8333, 0.6667, 0.4234], ["C", 0.8333, 0.1667, 0.4234], ["Si", 1.0, 0.5, 0.3817], ["Si", 0.1667, 0.8333, 0.3817], ["Si", 0.0, 0.0, 0.3817], ["Si", 0.1667, 0.3333, 0.3817], ["Si", 0.3333, 0.6667, 0.3817], ["Si", 0.3333, 0.1667, 0.3817], ["Si", 0.5, 0.5, 0.3817], ["Si", 0.6667, 0.8333, 0.3817], ["Si", 0.5, 1.0, 0.3817], ["Si", 0.6667, 0.3333, 0.3817], ["Si", 0.8333, 0.6667, 0.3817], ["Si", 0.8333, 0.1667, 0.3817], ["C", 0.1667, 0.6667, 0.3678], ["C", 0.3333, 0.0, 0.3678], ["C", 0.1667, 0.1667, 0.3678], ["C", 0.3333, 0.5, 0.3678], ["C", 0.5, 0.8333, 0.3678], ["C", 0.5, 0.3333, 0.3678], ["C", 0.6667, 0.6667, 0.3678], ["C", 0.8333, 0.0, 0.3678], ["C", 0.6667, 0.1667, 0.3678], ["C", 0.8333, 0.5, 0.3678], ["C", 0.0, 0.8333, 0.3678], ["C", 0.0, 0.3333, 0.3678], ["H", 0.1667, 0.6667, 0.3442], ["H", 0.3333, 0.0, 0.3442], ["H", 0.1667, 0.1667, 0.3442], ["H", 0.3333, 0.5, 0.3442], ["H", 0.5, 0.8333, 0.3442], ["H", 0.5, 0.3333, 0.3442], ["H", 0.6667, 0.6667, 0.3442], ["H", 0.8333, 0.0, 0.3442], ["H", 0.6667, 0.1667, 0.3442], ["H", 0.8333, 0.5, 0.3442], ["H", 0.0, 0.8333, 0.3442], ["H", 0.0, 0.3333, 0.3442], ["Si", 0.997, 0.495, 0.9987], ["Si", 0.1651, 0.831, 0.0004], ["Si", 0.0005, 0.0017, 0.9982], ["Si", 0.1681, 0.3349, 0.0015], ["Si", 0.3275, 0.6648, 0.004], ["Si", 0.3322, 0.1692, 0.0003], ["Si", 0.5003, 0.5034, 0.0015], ["Si", 0.6659, 0.8331, 0.9997], ["Si", 0.4955, 0.9973, 0.0002], ["Si", 0.6609, 0.3303, 0.9982], ["Si", 0.83, 0.6624, 0.9973], ["Si", 0.8313, 0.1636, 0.0005], ["C", 0.16, 0.6632, 0.0149], ["C", 0.3311, 0.001, 0.0137], ["C", 0.166, 0.1671, 0.0139], ["C", 0.333, 0.5004, 0.0154], ["C", 0.4981, 0.8328, 0.0142], ["C", 0.4992, 0.3348, 0.0137], ["C", 0.6678, 0.6674, 0.0136], ["C", 0.8329, 0.9986, 0.0135], ["C", 0.6633, 0.1649, 0.0129], ["C", 0.8303, 0.4961, 0.0121], ["C", 0.9973, 0.8318, 0.0118], ["C", 0.9993, 0.3316, 0.0139], ["Si", 0.1643, 0.6655, 0.0559], ["Si", 0.3328, 0.0003, 0.0553], ["Si", 0.1662, 0.1664, 0.0554], ["Si", 0.3334, 0.4998, 0.0564], ["Si", 0.5002, 0.8338, 0.0557], ["Si", 0.5003, 0.3338, 0.0553], ["Si", 0.6675, 0.6669, 0.0551], ["Si", 0.8336, 0.9996, 0.055], ["Si", 0.6658, 0.1664, 0.055], ["Si", 0.8327, 0.4991, 0.0544], ["Si", 0.999, 0.8328, 0.0544], ["Si", 0.9998, 0.333, 0.0554], ["C", 0.1667, 0.5, 0.0692], ["C", 0.3333, 0.8333, 0.0692], ["C", 0.1667, 1.0, 0.0692], ["C", 0.3333, 0.3333, 0.0692], ["C", 0.5, 0.6667, 0.0692], ["C", 0.5, 0.1667, 0.0692], ["C", 0.6667, 0.5, 0.0692], ["C", 0.8333, 0.8333, 0.0692], ["C", 0.6667, 1.0, 0.0692], ["C", 0.8333, 0.3333, 0.0692], ["C", 0.0, 0.6667, 0.0692], ["C", 0.0, 0.1667, 0.0692], ["Si", 0.1667, 0.5, 0.1109], ["Si", 0.3333, 0.8333, 0.1109], ["Si", 0.1667, 1.0, 0.1109], ["Si", 0.3333, 0.3333, 0.1109], ["Si", 0.5, 0.6667, 0.1109], ["Si", 0.5, 0.1667, 0.1109], ["Si", 0.6667, 0.5, 0.1109], ["Si", 0.8333, 0.8333, 0.1109], ["Si", 0.6667, 1.0, 0.1109], ["Si", 0.8333, 0.3333, 0.1109], ["Si", 0.0, 0.6667, 0.1109], ["Si", 0.0, 0.1667, 0.1109], ["C", 0.1667, 0.6667, 0.1248], ["C", 0.3333, 0.0, 0.1248], ["C", 0.1667, 0.1667, 0.1248], ["C", 0.3333, 0.5, 0.1248], ["C", 0.5, 0.8333, 0.1248], ["C", 0.5, 0.3333, 0.1248], ["C", 0.6667, 0.6667, 0.1248], ["C", 0.8333, 0.0, 0.1248], ["C", 0.6667, 0.1667, 0.1248], ["C", 0.8333, 0.5, 0.1248], ["C", 0.0, 0.8333, 0.1248], ["C", 0.0, 0.3333, 0.1248], ["Si", 0.1667, 0.6667, 0.1663], ["Si", 0.3333, 0.0, 0.1663], ["Si", 0.1667, 0.1667, 0.1663], ["Si", 0.3333, 0.5, 0.1663], ["Si", 0.5, 0.8333, 0.1663], ["Si", 0.5, 0.3333, 0.1663], ["Si", 0.6667, 0.6667, 0.1663], ["Si", 0.8333, 0.0, 0.1663], ["Si", 0.6667, 0.1667, 0.1663], ["Si", 0.8333, 0.5, 0.1663], ["Si", 0.0, 0.8333, 0.1663], ["Si", 0.0, 0.3333, 0.1663], ["C", 1.0, 0.5, 0.1801], ["C", 0.1667, 0.8333, 0.1801], ["C", 0.0, 0.0, 0.1801], ["C", 0.1667, 0.3333, 0.1801], ["C", 0.3333, 0.6667, 0.1801], ["C", 0.3333, 0.1667, 0.1801], ["C", 0.5, 0.5, 0.1801], ["C", 0.6667, 0.8333, 0.1801], ["C", 0.5, 1.0, 0.1801], ["C", 0.6667, 0.3333, 0.1801], ["C", 0.8333, 0.6667, 0.1801], ["C", 0.8333, 0.1667, 0.1801], ["Si", 1.0, 0.5, 0.2218], ["Si", 0.1667, 0.8333, 0.2218], ["Si", 0.0, 0.0, 0.2218], ["Si", 0.1667, 0.3333, 0.2218], ["Si", 0.3333, 0.6667, 0.2218], ["Si", 0.3333, 0.1667, 0.2218], ["Si", 0.5, 0.5, 0.2218], ["Si", 0.6667, 0.8333, 0.2218], ["Si", 0.5, 1.0, 0.2218], ["Si", 0.6667, 0.3333, 0.2218], ["Si", 0.8333, 0.6667, 0.2218], ["Si", 0.8333, 0.1667, 0.2218], ["C", 0.1667, 0.6667, 0.2357], ["C", 0.3333, 0.0, 0.2357], ["C", 0.1667, 0.1667, 0.2357], ["C", 0.3333, 0.5, 0.2357], ["C", 0.5, 0.8333, 0.2357], ["C", 0.5, 0.3333, 0.2357], ["C", 0.6667, 0.6667, 0.2357], ["C", 0.8333, 0.0, 0.2357], ["C", 0.6667, 0.1667, 0.2357], ["C", 0.8333, 0.5, 0.2357], ["C", 0.0, 0.8333, 0.2357], ["C", 0.0, 0.3333, 0.2357], ["H", 0.1667, 0.6667, 0.2592], ["H", 0.3333, 0.0, 0.2592], ["H", 0.1667, 0.1667, 0.2592], ["H", 0.3333, 0.5, 0.2592], ["H", 0.5, 0.8333, 0.2592], ["H", 0.5, 0.3333, 0.2592], ["H", 0.6667, 0.6667, 0.2592], ["H", 0.8333, 0.0, 0.2592], ["H", 0.6667, 0.1667, 0.2592], ["H", 0.8333, 0.5, 0.2592], ["H", 0.0, 0.8333, 0.2592], ["H", 0.0, 0.3333, 0.2592], ["O", 0.0062, 0.8258, 0.686], ["O", 0.0491, 0.6433, 0.7582], ["Sc", 0.6083, 0.5482, 0.7246], ["Sc", 0.5131, 0.1991, 0.6705], ["O", 0.6551, 0.6672, 0.6891], ["Sc", 0.0396, 0.5154, 0.7248], ["O", 0.1901, 0.3538, 0.9648], ["Ti", 0.2205, 0.697, 0.7763], ["O", 0.9316, 0.6732, 0.8244], ["O", 0.574, 0.3472, 0.7043], ["O", 0.4933, 0.6236, 0.7472], ["Ti", 0.3329, 0.4826, 0.7654], ["O", 0.0115, 0.3213, 0.6943], ["O", 0.9955, 0.5109, 0.6393], ["O", 0.1661, 0.6835, 0.6886], ["O", 0.8334, 0.167, 0.9647], ["O", 0.1619, 0.3312, 0.6392], ["O", 0.7491, 0.9648, 0.7544], ["O", 0.6891, 0.4573, 0.7576], ["Ti", 0.6902, 0.1342, 0.8927], ["O", 0.6485, 0.6919, 0.7996], ["O", 0.8182, 0.645, 0.9618], ["O", 0.6974, 0.1696, 0.8548], ["O", 0.5379, 0.9682, 0.7949], ["O", 0.5051, 0.0817, 0.9086], ["Sc", 0.6676, 0.9994, 0.6664], ["O", 0.6525, 0.6287, 0.9061], ["Sc", 0.4756, 0.5736, 0.8243], ["Sc", 0.5198, 0.0597, 0.8322], ["Ti", 0.4127, 0.0104, 0.7699], ["O", 0.33, 0.4148, 0.9119], ["O", 0.8913, 0.596, 0.8932], ["O", 0.8542, 0.6754, 0.6403], ["Sc", 0.8554, 0.1427, 0.7226], ["O", 0.261, 0.0323, 0.7499], ["O", 0.3231, 0.4859, 0.691], ["O", 0.4487, 0.1589, 0.7995], ["Ti", 0.1763, 0.3278, 0.6785], ["Ti", 0.3625, 0.2372, 0.8227], ["O", 0.2798, 0.1022, 0.9116], ["O", 0.0029, 0.9906, 0.6398], ["O", 0.3357, 0.1828, 0.964], ["Ti", 0.4754, 0.2027, 0.9336], ["O", 0.5486, 0.3585, 0.9102], ["Sc", 0.8049, 0.6478, 0.7862], ["Sc", 0.1557, 0.1703, 0.9357], ["O", 0.6701, 0.8328, 0.6398], ["O", 0.8015, 0.3071, 0.9136], ["Sc", 0.6524, 0.8074, 0.9227], ["Ti", 0.3307, 0.8196, 0.9446], ["Sc", 0.0968, 0.8988, 0.8177], ["Ti", 0.9987, 0.6639, 0.6682], ["Ti", 0.2189, 0.155, 0.733], ["O", 0.8176, 0.9908, 0.6918], ["Ti", 0.8871, 0.9132, 0.7536], ["Ti", 0.3325, 0.8268, 0.6695], ["Sc", 0.4816, 0.6389, 0.666], ["O", 0.6624, 0.8337, 0.9643], ["Ti", 0.4928, 0.4861, 0.8868], ["O", 0.3443, 0.1639, 0.6397], ["Sc", 0.8556, 0.3366, 0.6649], ["O", 0.4949, 0.5032, 0.6388], ["O", 0.5017, 0.9997, 0.6398], ["O", 0.4904, 0.5138, 0.9647], ["O", 0.3912, 0.1293, 0.8547], ["O", 0.9443, 0.8757, 0.7878], ["O", 0.1784, 0.1136, 0.8207], ["O", 0.558, 0.133, 0.746], ["O", 0.4527, 0.6212, 0.8661], ["O", 0.996, 0.4763, 0.9625], ["O", 0.0326, 0.2436, 0.9176], ["Sc", 0.1729, 0.0047, 0.6646], ["O", 0.4126, 0.9016, 0.8611], ["O", 0.4757, 0.984, 0.9636], ["O", 0.8586, 0.3254, 0.7388], ["O", 0.3399, 0.684, 0.6394], ["O", 0.8265, 0.165, 0.639], ["O", 0.3444, 0.997, 0.6842], ["O", 0.888, 0.5105, 0.6923], ["O", 0.2583, 0.8144, 0.9085], ["O", 0.7988, 0.7268, 0.7427], ["O", 0.2396, 0.8533, 0.7984], ["O", 0.4872, 0.4119, 0.8494], ["O", 0.3682, 0.8216, 0.7528], ["O", 0.6931, 0.1758, 0.6905], ["Sc", 0.8289, 0.8275, 0.6693], ["Ti", 0.3057, 0.9887, 0.883], ["O", 0.6745, 0.3233, 0.6404], ["O", 0.6371, 0.3178, 0.9618], ["O", 0.4861, 0.8286, 0.6855], ["O", 0.7164, 0.9854, 0.9006], ["O", 0.2063, 0.1737, 0.6918], ["Ti", 0.3504, 0.5206, 0.9447], ["Sc", 0.757, 0.5161, 0.9269], ["Sc", 0.5544, 0.8096, 0.7739], ["O", 0.1806, 0.4997, 0.7535], ["O", 0.1847, 0.8213, 0.9647], ["O", 0.0187, 0.0226, 0.9628], ["O", 0.1705, 0.8287, 0.6396], ["O", 0.3595, 0.3932, 0.7998], ["Sc", 0.3291, 0.7088, 0.8788], ["O", 0.0254, 0.1014, 0.7392], ["O", 0.1336, 0.6032, 0.861], ["O", 0.1253, 0.8713, 0.8627], ["Ti", 0.9373, 0.3084, 0.9385], ["Ti", 0.679, 0.3137, 0.7338], ["Ti", 0.0054, 0.6633, 0.8621], ["O", 0.4257, 0.7064, 0.9211], ["O", 0.363, 0.6435, 0.7959], ["O", 0.3389, 0.3374, 0.7429], ["O", 0.3109, 0.655, 0.9677]]}, "definitions": "The barrier for holes is the channel's valence edge less the insulator's, and that for electrons is the insulator's conduction edge less the channel's. By our own rule, the glass's valence edge passes over one filled level for every 20 anions, which in oxides usually puts it 0.2 to 0.7 eV under the highest, and with nitrogen can put it further. Its conduction edge passes over up to as many empty levels that are spread over fewer than ten atoms.", "run_times": ["r²SCAN and HSE06 on the channel's crystal (8 atoms): 8 s on 16 vCPUs (Intel Xeon).", "melt, quench and vibrations of the glass with PET-MAD, 6 runs (110 atoms): 2,311 to 3,301 s each on 4 vCPUs (AMD EPYC).", "r²SCAN relaxation of the glass in the DFT code, 6 runs (110 atoms): 186 to 826 s each on 16 vCPUs (AMD EPYC, Intel Xeon).", "levels of the glass in the DFT code, once with HSE06 and twice with dielectric-dependent PBE0, 6 runs (110 atoms): 238 to 871 s each on 16 vCPUs (AMD EPYC, Intel Xeon).", "melt and quench of the insulator on the channel with PET-MAD, 10 runs (279 atoms): 849 to 1,661 s each on 16 vCPUs (AMD EPYC, Intel Xeon).", "r²SCAN relaxation of the stack in the DFT code, 10 runs (375 atoms): 186 to 400 s each on 16 vCPUs (AMD EPYC, Intel Xeon)."]}